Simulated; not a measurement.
{"formula": "Rb4La3CeS8", "space_group": "R-3m", "property": "refractive index and optical absorption", "method": {"name": "r²SCAN+rVV10 by independent particles, moved to HSE06's gap, without excitons, local fields, phonons or spin–orbit coupling", "program": "dft", "known_error": "We have no test on magnets, and in our tests on 54 other crystals with direct gaps over 1.2 eV, it missed the refractive index measured below the gap by 3% on average."}, "notes": ["Spin–orbit coupling, which is left out, splits a partly filled f shell, and may change the gap and this spectrum markedly.", "The onsets share the error of HSE06's gap. We have no test on such magnets, and in our tests on 44 magnetic insulators of 3d metals HSE06 missed the measured gap by 0.7 eV on average.", "The remaining notes are on the crystal's structure and ground state.", "r²SCAN leaves the 4f electron of trivalent Ce at the Fermi level, which can make an insulator a metal. A partly filled 4f shell has several states in r²SCAN, and a calculation can end in one that is up to 0.1 eV per atom above the lowest.", "r²SCAN+rVV10 can choose the wrong magnetic order, or give one to a crystal that really has none."], "caution": "Some of these results are doubtful; see the notes after them.", "values": {"refractive_index_at_long_wavelengths": 1.97, "electronic_permittivity": 3.9, "refractive_index_at_589_nm": 2.02, "refractive_index_at_589_nm_by_polarisation": {"across c": 2.05, "along c": 1.96}, "birefringence_at_long_wavelengths": 0.084, "birefringence_at_589_nm": 0.095, "abbe_number": 28, "onset_of_direct_absorption_at_1_per_μm_eV": 5.29, "onset_above_band_gap_eV": 2.22, "onset_of_direct_absorption_at_10_per_μm_eV": 5.37, "direct_absorption_at_589_nm_per_μm": 0, "efficiency_of_an_ideal_solar_cell_0.5_μm_thick_by_direct_absorption_percent": 1.2}, "structure": {"cell": {"a": 8.566, "c": 22.802}, "sites": [["Rb", "3a", 0, 0, 0], ["Rb", "9e", 0.5, 0, 0], ["La", "9d", 0.5, 0, 0.5], ["Ce", "3b", 0, 0, 0.5], ["S", "6c", 0, 0, 0.2337], ["S", "18h", 0.1654, 0.8346, 0.5667]], "relaxed_in": "r²SCAN+rVV10", "starting_structure": "a calculated one from the Alexandria database"}, "ground_state": {"method": "r²SCAN+rVV10", "program": "dft", "energy_above_hull_meV_per_atom": 0, "magnetic_order": "ferromagnetic", "kind_of_order_is_decided_in_this_method": false}, "notes_on_the_results": {"notes": ["Every transition is moved up by 2.16 eV, which makes the least direct gap 3.07 eV, as in HSE06. That is also its band gap. The calculated cell is nearly 4 copies of a smaller one, whose bands it folds together, so the least direct gap here may be an indirect gap of that smaller cell.", "The transition across r²SCAN+rVV10's least direct gap, at Γ in this cell's folded zone, is weak: its Kane energy 2|p|²/m is 0.03 eV, as a mean over polarisations (0.04 across c and 0.02 along c). That is summed over the 3 transitions within about 0.03 eV of the lowest. The first transition at that point whose mean Kane energy is 1 eV or more lies 2.24 eV higher.", "Direct absorption that is under 1 per μm, but can still matter in a thick piece, begins at the least direct gap of 3.07 eV.", "Some polarisation reaches 1 per μm at 3.98 eV, but from 4.09 to 5.28 eV none does, and only at 5.30 eV do they all. By axis, it is first reached at 3.98 eV across c and 5.30 eV along c. In between, the strongest absorption falls back to 0.04 per μm, at 4.88 eV.", "Up to 10 eV, the mean ε₂, smoothed by 0.1 eV, has peaks of 4.9 at 6.1 eV, 5.6 at 6.8 eV and 6.6 at 8.7 eV.", "Sunlight (AM1.5G) offers 1.5 mA/cm² above the band gap of 3.07 eV, of which a film 500 nm thick on a mirror, with no reflection at its front, absorbs 0.5. With only the radiative loss of a perfect absorber with that gap, a film's efficiency would be 1.2%. That is as uncertain as the absorption near the edge.", "The shift exceeds the gap that it corrects, so the strength of the absorption near the edge is uncertain. Where that absorption is strong, the index is uncertain too, even at long wavelengths. In a magnet one shift for all transitions is crude, and those within an ion's own shell, which colour many such crystals, are missing. r²SCAN+rVV10 misplaces the f levels of La and Ce, so the transitions from or to them are unreliable.", "A weaker band lies below the main absorption, and the onset at 1 per μm may be either's.", "The remaining notes are on the crystal's structure and ground state.", "The magnetic order is undecided, since the lowest states are too close to rank with confidence. The spins lie 8.6 Å or more apart and hardly couple, so they would be paramagnetic at all but the lowest temperatures.", "Beside the open 4f shell of trivalent Ce, the gap in r²SCAN+rVV10 usually opens at the 4f levels, and one of this size was typically a third of HSE06's in our tests."]}, "run_times": {"this_property": ["HSE06 single point with band energies (16 atoms, 16 k-points, bands at 3 k-points, spin-polarised): 3.5 min on 16 vCPUs (AMD EPYC).", "r²SCAN+rVV10 single point with independent-particle optics, 2 runs (16 atoms, 108 k-points, spin-polarised): 42 s (1 k-point for the optics, 74 empty bands) and 27 min (133 empty bands, k·p interpolation between the k-points) on 16 vCPUs (AMD EPYC).", "Together these used 8.2 vCPU-hours."]}}